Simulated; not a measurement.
{"formula": "Mn8Fe3N8", "space_group": "C2/m", "property": "relaxed structure and formation energy", "method": {"name": "r²SCAN", "program": "dft", "known_error": "On magnetic metals in our tests, it missed measured formation enthalpies by 0.08 eV per atom and volumes by 2% on average. Its competing phases and elements may have used any of our builds. Put on one zero, their energies agreed within 0.13 meV per atom in nine of ten, but about one magnetic run in fifty ended in another state."}, "notes": ["A learned potential took the relaxation's first steps, and DFT finished it. No distortion of lower symmetry was looked for, except any that an order of spins or orbitals brings, so the crystal may be unstable against one.", "The hull is built from a list of measured and predicted phases of these elements, in the same method. Most of those were relaxed by a learned potential and then loosely by DFT, which in a few left the potential's cell as it was.", "In our tests the cohesive energies of 22 transition metals missed by 0.4 eV per atom on average, and a compound carries its elements' errors in proportion.", "The states at the Fermi level are averaged over about 0.1 eV.", "A label such as Mn1 counts that element's sites, in the structure's order.", "r²SCAN can give a metal moments that are too large, or that the real one lacks, and can choose the wrong order.", "r²SCAN's large moments on Mn made several metals' volumes over 5% too large in our tests.", "r²SCAN puts the magnetic metals Cr, Fe and Co too low in energy beside many of their compounds, so this crystal's energy above the hull may be too high."], "values": {"formation_energy_eV_per_atom": -0.417, "energy_above_hull_meV_per_atom": 78, "cohesive_energy_eV_per_atom": 4.53, "band_gap_eV": 0.0, "states_at_fermi_level_per_eV_per_atom": 0.27, "unenhanced_sommerfeld_coefficient_mJ_per_K2_per_mol_of_atoms": 0.63, "density_g_per_cm3": 6.25, "volume_Å3_per_atom": 10.05, "magnetic_order": "antiferromagnetic", "kind_of_order_is_decided_in_this_method": true, "net_moment_μB_per_formula_unit": 0.0, "dimensions_of_bonding": 3, "is_polar": false, "nearest_neighbours_Å": {"Fe–N": 1.95, "Mn–N": 1.99}, "neighbours": {"Mn1": "5 N (1 at 2.02, 3 at 2.03 and 1 at 2.07 Å), 4 Fe (1 at 2.78 and 3 at 2.89 Å) and 8 Mn at 2.85 to 3.04 Å", "Mn2": "5 N at 2.00 to 2.11 Å, 8 Mn at 2.84 to 3.04 Å and 2 Fe at 2.87 and 3.02 Å", "Mn3": "4 N (1 at 1.99, 1 at 2.00 and 2 at 2.02 Å), 5 Fe (1 at 2.66, 2 at 2.83 and 2 at 2.90 Å) and 7 Mn at 2.89 to 3.02 Å", "Mn4": "5 N at 2.02 to 2.24 Å, 9 Mn at 2.85 to 2.99 Å and 2 Fe at 2.91 Å", "Fe1": "4 N (2 at 2.07 and 2 at 2.19 Å) and 12 Mn at 2.87 to 2.91 Å", "Fe2": "3 N (1 at 1.95, 1 at 1.97 and 1 at 2.58 Å, the nearest two 170° apart), 2 Fe at 2.58 Å and 6 Mn at 2.66 to 2.89 Å", "N1": "5 Mn (1 at 2.00, 3 at 2.03 and 1 at 2.07 Å) and 1 Fe at 2.19 Å", "N2": "2 Fe at 1.97 and 2.07 Å and 4 Mn (3 at 2.02 and 1 at 2.11 Å)", "N3": "5 Mn at 1.99 to 2.03 Å and 1 Fe at 2.58 Å", "N4": "1 Fe at 1.95 Å and 5 Mn at 2.00 to 2.24 Å"}, "lowest_mixture_of_other_formulas": [{"formula": "MnN", "space_group": "Fm-3m", "share_of_atoms": 0.842, "formation_energy_eV_per_atom": -0.587, "structure_is_from": "the Materials Project"}, {"formula": "Fe", "share_of_atoms": 0.158}], "energy_above_that_mixture_meV_per_atom": 78}, "structure": {"cell": {"a": 14.856, "b": 4.047, "c": 6.673, "beta": 107.91}, "sites": [["Mn", "4i", 0.0892, 0, 0.4509], ["Mn", "4i", 0.1805, 0, 0.9253], ["Mn", "4i", 0.3609, 0, 0.807], ["Mn", "4i", 0.4541, 0, 0.2665], ["Fe", "2a", 0, 0, 0], ["Fe", "4i", 0.2674, 0, 0.3977], ["N", "4i", 0.0498, 0, 0.7229], ["N", "4i", 0.138, 0, 0.1993], ["N", "4i", 0.3209, 0, 0.0651], ["N", "4i", 0.4024, 0, 0.5488]], "relaxed_in": "r²SCAN", "before_relaxation": {"source": "a calculated one from the Materials Project", "space_group": "C2/m", "cell": {"a": 14.378, "b": 4.032, "c": 6.394, "beta": 105.97}, "sites": [["Mn", "4i", 0.0983, 0, 0.465], ["Mn", "4i", 0.1811, 0, 0.9178], ["Mn", "4i", 0.3594, 0, 0.8092], ["Mn", "4i", 0.4557, 0, 0.2777], ["Fe", "2a", 0, 0, 0], ["Fe", "4i", 0.273, 0, 0.3551], ["N", "4i", 0.0436, 0, 0.7298], ["N", "4i", 0.1374, 0, 0.1868], ["N", "4i", 0.3202, 0, 0.0853], ["N", "4i", 0.4049, 0, 0.5424]]}}, "notes_on_the_results": {"notes": ["Through its 4 to 5 N, each Mn shares edges with 4 to 7 Mn and 0 to 2 Fe, and corners with 5 to 7 Mn (Mn–N–Mn 91 to 178°) and 2 to 6 Fe. Through its 4 N, Fe1 shares edges with 4 Mn, and corners with 10 Mn and 2 Fe (Fe–N–Fe 178°). Through its 3 N, Fe2 shares edges with 2 Mn, and corners with 10 Mn and 1 Fe (Fe–N–Fe 178°).", "The formation energy is relative to antiferromagnetic δ-Mn (lower in r²SCAN than its usual form), ferromagnetic bcc Fe and N₂ molecules.", "Another structure of this formula, one from the Materials Project in space group C2/m too but with its atoms arranged differently, lies 18 meV per atom below the crystal. That structure has a formation energy of −0.435 eV per atom and 10.0 Å³ per atom, and is listed with 19 atoms in its primitive cell. On its own mesh of k-points, that structure's gap is zero in r²SCAN (a full calculation may find another magnetic order, and a gap that differs by about 1 eV).", "Its electrons could fill whole bands, but these overlap the next by at least 0.98 eV."]}, "run_times": {"relaxation_and_ground_state": ["The learned potential PET-OMat, first guess at the structure, which DFT may not use (19 atoms): 10 s on 4 vCPUs (AMD EPYC).", "r²SCAN single point (19 atoms, 72 k-points, spin-polarised): 16 s on 4 vCPUs (AMD EPYC).", "r²SCAN single point, 79 runs (spin-polarised): from 14 s to 1.8 min (both of those: 19 atoms, 240 k-points, light settings) on 16 vCPUs, summing to 50 min.", "r²SCAN relaxation, 7 runs (spin-polarised): from 73 s (19 atoms, 225 k-points, 8 steps) to 2.0 min (19 atoms, 225 k-points, 13 steps) on 16 vCPUs (Intel Xeon), summing to 11 min.", "r²SCAN single point, 2 runs (spin-polarised, light settings): 88 s (38 atoms, 120 k-points) and 1.7 min (19 atoms, 240 k-points) on 16 vCPUs (Intel Xeon).", "r²SCAN single point with band energies (38 atoms, 240 k-points, bands at 183 k-points, spin-polarised): 2.4 min on 16 vCPUs (Intel Xeon).", "Together these used 18 vCPU-hours."]}}